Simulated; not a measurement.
{"formula": "C5H13ClN2O2S", "space_group": "P2_1/m", "property": "relaxed structure and formation energy", "method": {"name": "r²SCAN+rVV10", "program": "dft", "known_error": "On molecular and organic crystals with hydrogen in our tests, none with a Hubbard U, it put 14 formation energies 0.1 eV per atom below their measured enthalpies, and made volumes 5% too small, on average. Its competing phases and elements may have used any of our builds. Put on one zero, their energies agreed within 0.13 meV per atom in nine of ten, but about one magnetic run in fifty ended in another state."}, "notes": ["The hull is built from a list of measured and predicted phases of these elements, in the same method. Most of those were relaxed by a learned potential and then loosely by DFT, which in a few left the potential's cell as it was.", "The formation energy leaves out zero-point energy, which matters with so much hydrogen, and in our tests those of compounds rich in N–H bonds lay 0.06 to 0.19 eV per atom below their measured enthalpies.", "The cohesive energy is relative to free atoms, and not to free molecules.", "An organic compound can lie far above the hull and still keep, since its bonds change only over high barriers.", "The groups are judged by their atoms' distances, and leave out bonds to metals.", "A label such as C1 counts that element's sites, in the structure's order.", "The formation energy is relative to graphite, H₂ molecules, O₂ molecules, N₂ molecules, orthorhombic S₈ and Cl₂ molecules.", "Our list of phases has no other structure of this formula, so none was compared.", "In a crystal of molecules, the gap in r²SCAN+rVV10 was typically 35 to 45% narrower than by G₀W₀ in our tests."], "structure": {"cell": {"a": 5.996, "b": 9.018, "c": 7.88, "beta": 101.17}, "sites": [["C", "2e", 0.1091, 0.25, 0.497], ["C", "4f", 0.2487, 0.6134, 0.2861], ["C", "4f", 0.3803, 0.6143, 0.1409], ["H", "2e", 0.1778, 0.25, 0.3781], ["H", "2e", 0.5685, 0.25, 0.0579], ["H", "2e", 0.8421, 0.25, 0.0264], ["H", "4f", 0.0667, 0.6021, 0.2316], ["H", "4f", 0.16, 0.1498, 0.5718], ["H", "4f", 0.3045, 0.5181, 0.368], ["H", "4f", 0.3302, 0.5177, 0.0595], ["H", "4f", 0.4368, 0.1123, 0.8109], ["O", "4f", 0.257, 0.6124, 0.6575], ["N", "2e", 0.6705, 0.25, 0.9664], ["N", "2e", 0.7036, 0.25, 0.6096], ["S", "2e", 0.8107, 0.25, 0.4313], ["Cl", "2e", 0.1928, 0.25, 0.0684]], "relaxed_in": "r²SCAN+rVV10", "before_relaxation": {"source": "a measured one from the Crystallography Open Database", "space_group": "P2_1/m", "cell": {"a": 6.023, "b": 9.11, "c": 7.985, "beta": 100.7}, "sites": [["C", "2e", 0.1059, 0.25, 0.4929], ["C", "4f", 0.2447, 0.6147, 0.2854], ["C", "4f", 0.3778, 0.6152, 0.142], ["H", "2e", 0.169, 0.25, 0.394], ["H", "2e", 0.586, 0.25, 0.048], ["H", "2e", 0.823, 0.25, 0.017], ["H", "4f", 0.083, 0.6017, 0.2371], ["H", "4f", 0.15, 0.1619, 0.554], ["H", "4f", 0.289, 0.5335, 0.3554], ["H", "4f", 0.3351, 0.5315, 0.0719], ["H", "4f", 0.46, 0.1186, 0.8155], ["O", "4f", 0.2593, 0.614, 0.6523], ["N", "2e", 0.6715, 0.25, 0.9639], ["N", "2e", 0.7068, 0.25, 0.6117], ["S", "2e", 0.8091, 0.25, 0.434], ["Cl", "2e", 0.1933, 0.25, 0.0655]]}}, "values": {"formation_energy_eV_per_atom": -0.37, "energy_above_hull_meV_per_atom": 175, "cohesive_energy_eV_per_atom": 4.06, "band_gap_eV": 5.86, "gap_is_direct": true, "least_direct_gap_eV": 5.86, "density_g_per_cm3": 1.59, "volume_Å3_per_atom": 8.71, "magnetic_order": "none", "covalent_groups_of_non_metals_per_formula_unit": {"C5H13N2O2S": 1}, "dimensions_of_bonding": 0, "is_polar": false, "nearest_neighbours_Å": {"H–N": 1.03, "C–H": 1.09, "O–S": 1.44, "C–N": 1.48, "H–Cl": 2.06}, "neighbours": {"C1": "3 H at 1.09 Å and 1 S at 1.76 Å", "C2 and C3": "2 H at 1.09 to 1.10 Å (109 to 110° apart), 1 N at 1.48 to 1.49 Å and 1 C at 1.51 Å (N–C–C 110 to 111°)", "H1, H4, H5, H6, H7 and H8": "1 C at 1.09 to 1.10 Å", "H2": "1 N at 1.03 Å, facing 1 Cl at 2.27 Å (N–H···Cl 139°)", "H3": "1 N at 1.05 Å, facing 1 Cl at 2.06 Å (N–H···Cl 163°)", "O": "1 S at 1.44 Å", "N1": "2 H at 1.03 and 1.05 Å (110° apart) and 2 C at 1.49 Å (C–N–C 111°)", "N2": "2 C at 1.48 Å (113° apart) and 1 S at 1.65 Å", "S": "2 O at 1.44 Å (119° apart), 1 N at 1.65 Å and 1 C at 1.76 Å", "Cl": "1 H at 2.06 Å"}, "lowest_mixture_of_other_formulas": [{"formula": "H2O", "space_group": "R-3", "share_of_atoms": 0.25, "formation_energy_eV_per_atom": -1.067, "structure_is_from": "the Materials Project"}, {"formula": "NH4Cl", "space_group": "P-43m", "share_of_atoms": 0.25, "formation_energy_eV_per_atom": -0.706, "structure_is_from": "the Materials Project"}, {"formula": "C", "share_of_atoms": 0.198}, {"formula": "(NH4)2S", "space_group": "Fm-3m", "share_of_atoms": 0.172, "formation_energy_eV_per_atom": -0.377, "structure_is_from": "OQMD"}, {"formula": "(NH4)2S5", "space_group": "P2_1/c", "share_of_atoms": 0.078, "formation_energy_eV_per_atom": -0.3, "structure_is_from": "the Materials Project"}, {"formula": "CH4", "space_group": "I-43m", "share_of_atoms": 0.052, "formation_energy_eV_per_atom": -0.258, "structure_is_from": "the Materials Project"}], "energy_above_that_mixture_meV_per_atom": 175}, "measured": ["Measured at 100 K: a = 6.023 Å, b = 9.110 Å, c = 7.985 Å and β = 100.70° (Fun et al., Acta Crystallographica E, 2010; COD 2224988). The relaxed volume is 2.9% smaller. In the measured cell, the relaxed fractional coordinates put every atom but H within 0.05 Å of its measured place, and every H within 0.19 Å. A measured place of H is often rough, above all where it was found with X-rays, which hardly see H and put it too near the atom that it is bonded to.", "Measured: volume 8.97 Å³/atom (100 K, diffraction)."], "notes_on_the_results": {"notes": ["DFT reaches this structure both by itself and after a learned potential has taken the relaxation's first steps. No distortion of lower symmetry was looked for, except any that an order of spins or orbitals brings, so the crystal may be unstable against one.", "The strongest bonds, judged by their lengths, form separate C₅H₁₃O₂N₂S groups and single Cl atoms, and the shortest contact between those is H–Cl at 2.06 Å. Between atoms other than H it is N–Cl at 3.08 Å.", "The relaxed crystal is itself among the listed phases, and the Materials Project or the COD lists a sample in its space group.", "No moments survive from a start with parallel spins.", "The band gap is direct, at Γ. The valence bands are as high at a point near k = (0, 0.33, 0), to within 0.01 eV. Here k is in the reciprocal axes of the conventional cell."]}, "run_times": {"relaxation_and_ground_state": ["The learned potential PET-MAD, first guess at the structure, which DFT may not use (48 atoms): 27 s on 4 vCPUs (AMD EPYC).", "r²SCAN+rVV10 single point, 2 runs (48 atoms, 24 k-points, spin-polarised): 9 to 15 s each on 16 vCPUs (Intel Xeon).", "r²SCAN+rVV10 relaxation, 4 runs (48 atoms): from 16 s (96 k-points, 2 steps) to 24 s (20 k-points, 8 steps) on 16 vCPUs (Intel Xeon), summing to 84 s.", "r²SCAN+rVV10 single point with band energies, 2 runs (48 atoms, 24 k-points): 9 s (bands at 78 k-points) and 15 s (bands at 14 k-points) on 16 vCPUs.", "Together these used 37 vCPU-minutes."]}}